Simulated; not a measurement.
{"formula": "HfMn2Pt8", "space_group": "C2/m", "property": "altermagnetism and spin splitting", "method": {"name": "r²SCAN", "program": "dft", "known_error": "Its classing of a given order agreed with a second analysis for all 137 antiferromagnets in our tests, so it is as sure as the calculated order and structure."}, "notes": ["In the calculated order, spins are opposed in all of the Mn–Mn pairs at 2.89 Å and in none at 3.98 Å. The real crystal's pattern can be another.", "The values leave out spin–orbit coupling.", "The remaining notes are on the crystal's structure and ground state.", "r²SCAN can give a metal moments that are too large, or that the real one lacks, and can choose the wrong order."], "structure": {"cell": {"a": 14.196, "b": 3.979, "c": 6.294, "beta": 106.6}, "sites": [["Hf", "2a", 0, 0, 0], ["Mn", "4i", 0.2752, 0, 0.3585], ["Pt", "4i", 0.0954, 0, 0.4529], ["Pt", "4i", 0.1829, 0, 0.9198], ["Pt", "4i", 0.3615, 0, 0.811], ["Pt", "4i", 0.4522, 0, 0.2778]], "relaxed_in": "r²SCAN", "starting_structure": "a calculated one from the Alexandria database"}, "values": {"is_altermagnet": false, "largest_spin_moment_within_a_sphere_μB": 4.03}, "ground_state": {"method": "r²SCAN", "program": "dft", "energy_above_hull_meV_per_atom": 96, "magnetic_order": "antiferromagnetic"}, "notes_on_the_results": {"notes": ["It isn't an altermagnet, since a translation takes one spin's atoms to the other's, which makes the two spins' bands the same at every k-point. None of the orders that were searched is one."]}}